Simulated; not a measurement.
{"series": "Wet etching of SiF₃–CH₃, with no further water molecules", "what_changes": "the etchant", "about": "These values are gathered from the members' own records, and the series may have further members that aren't given here. A pair of members is compared in the methods that have both. The methods disagree on it if two put it in opposite orders, each by more than any stated margin, and it's otherwise too close to tell if one is within that margin. Signs are counted likewise. A percentage is null where the mean size is within the margin. Agreement between methods doesn't show that they're right.", "quantities": [{"quantity": "the free-energy barrier at 25 °C, in kJ/mol, as the largest rise from the separate reactants, their complex or an intermediate", "methods_and_checks": ["Each cluster is a free molecule, whose name gives the bond that breaks after a dash, or as atoms 1 and 2 of its SMILES, and one step's rate isn't a film's etch rate. The functionals' values are def2-TZVPD single points by PySCF 2.15.1, in SMD water unless another continuum is named, on B3LYP-D4's structures, which a learned potential proposed, and with B3LYP-D4's vibrations. Any CCSD(T) is Psi4 1.11's DLPNO, with MP2's correction to the basis limit and ωB97M-V's solvation. The separate reactants are the cluster alone, and the etchant with its waters, each at 1 mol/L but for water, which is pure. Every method's barrier is along the path whose top is the lowest found by ωB97M-V, though it may start from a minimum beside that path, and every method's highest free energy is on that same path, which needn't be the lowest by the other methods. These calculations missed their check against measurements. ωB97M-V's barriers are 13 kJ/mol (17%) off on average for molecules in water, and order 49 of 53 clearly different pairs rightly, but its differences are about as far off as the measured ones are large. Against films' etch rates it's 27 kJ/mol (30%) off for Si, Ge and their compounds, and 44 (54%) too low for metals' oxides. It orders only 24 of 35 clear pairs of films rightly, and wrongly makes nitride faster than silica in dilute HF, and Ge slower than Si in H₂O₂.", {"for": ["OH⁻", "H₃O⁺ (hydrolysis)", "F⁻", "HF₂⁻"], "about": "The continuum alone hydrates a small ion too weakly, so with few waters the separate reactants lie too high, by tens of kJ/mol where there are none, and the levels above them are too low. The barrier can still be much higher, with so little water to carry a proton or hydrate the group that leaves."}, {"for": ["OH⁻", "H₃O⁺ (hydrolysis)"], "about": "Water's own path also runs in such a bath, so a barrier above water's doesn't mean that this etchant slows the step."}], "members": [{"member": "water", "note": "Direct.", "ωB97M-V": 194.2, "PBE0-D3(BJ)": 187.2, "r²SCAN-D4": 179.0, "LC-ωPBE-D3(BJ)": 192.5, "CCSD(T)": 207.1, "ωB97M-V in C-PCM": 195.4}, {"member": "OH⁻", "note": "Associative.", "ωB97M-V": 152.4, "PBE0-D3(BJ)": 143.8, "r²SCAN-D4": 136.3, "LC-ωPBE-D3(BJ)": 156.7, "CCSD(T)": 153.4, "ωB97M-V in C-PCM": 153.5}, {"member": "H₃O⁺ (hydrolysis)", "note": "Direct.", "ωB97M-V": 188.6, "PBE0-D3(BJ)": 183.7, "r²SCAN-D4": 175.7, "LC-ωPBE-D3(BJ)": 187.5, "CCSD(T)": 199.8, "ωB97M-V in C-PCM": 178.9}, {"member": "HF", "note": "Direct.", "ωB97M-V": 168.4, "PBE0-D3(BJ)": 163.3, "r²SCAN-D4": 150.3, "LC-ωPBE-D3(BJ)": 165.3, "CCSD(T)": 182.8, "ωB97M-V in C-PCM": 177.4}, {"member": "F⁻", "note": "Associative. Its record lists a doubt.", "ωB97M-V": 243.2, "PBE0-D3(BJ)": 247.3, "r²SCAN-D4": 240.2, "LC-ωPBE-D3(BJ)": 264.2, "CCSD(T)": 235.3, "ωB97M-V in C-PCM": 246.0}, {"member": "HF₂⁻", "note": "Associative.", "ωB97M-V": 114.1, "PBE0-D3(BJ)": 111.6, "r²SCAN-D4": 98.2, "LC-ωPBE-D3(BJ)": 113.4, "CCSD(T)": 124.2, "ωB97M-V in C-PCM": 117.3}], "agreement": {"margin": 4.0, "all methods": {"on_each_member's_sign": {"agree": 6, "disagree": 0}, "on_each_pair's_order": {"agree": 13, "disagree": 0, "too_close_to_tell": 2}}, "PBE0-D3(BJ) against ωB97M-V": {"on_each_member's_sign": {"agree": 6, "disagree": 0}, "on_each_pair's_order": {"agree": 14, "disagree": 0, "too_close_to_tell": 1}, "mean_difference": -4.0, "mean_absolute_difference_as_percent_of_the_mean_size": 3.0, "mean_absolute_difference_in_changes_between_members_as_percent_of_their_mean_size": 9.8}, "r²SCAN-D4 against ωB97M-V": {"on_each_member's_sign": {"agree": 6, "disagree": 0}, "on_each_pair's_order": {"agree": 14, "disagree": 0, "too_close_to_tell": 1}, "mean_difference": -13.5, "mean_absolute_difference_as_percent_of_the_mean_size": 7.7, "mean_absolute_difference_in_changes_between_members_as_percent_of_their_mean_size": 10.8}, "LC-ωPBE-D3(BJ) against ωB97M-V": {"on_each_member's_sign": {"agree": 6, "disagree": 0}, "on_each_pair's_order": {"agree": 15, "disagree": 0}, "mean_difference": 3.12, "mean_absolute_difference_as_percent_of_the_mean_size": 3.0, "mean_absolute_difference_in_changes_between_members_as_percent_of_their_mean_size": 17.6}, "CCSD(T) against ωB97M-V": {"on_each_member's_sign": {"agree": 6, "disagree": 0}, "on_each_pair's_order": {"agree": 15, "disagree": 0}, "mean_difference": 6.95, "mean_absolute_difference_as_percent_of_the_mean_size": 5.4, "mean_absolute_difference_in_changes_between_members_as_percent_of_their_mean_size": 18.7}, "ωB97M-V in C-PCM against ωB97M-V": {"on_each_member's_sign": {"agree": 6, "disagree": 0}, "on_each_pair's_order": {"agree": 14, "disagree": 0, "too_close_to_tell": 1}, "mean_difference": 1.27, "mean_absolute_difference_as_percent_of_the_mean_size": 2.5, "mean_absolute_difference_in_changes_between_members_as_percent_of_their_mean_size": 12.8}}}, {"quantity": "the path's highest free energy above the separate reactants at 25 °C, in kJ/mol", "methods_and_checks": ["Each cluster is a free molecule, whose name gives the bond that breaks after a dash, or as atoms 1 and 2 of its SMILES, and one step's rate isn't a film's etch rate. The functionals' values are def2-TZVPD single points by PySCF 2.15.1, in SMD water unless another continuum is named, on B3LYP-D4's structures, which a learned potential proposed, and with B3LYP-D4's vibrations. Any CCSD(T) is Psi4 1.11's DLPNO, with MP2's correction to the basis limit and ωB97M-V's solvation. The separate reactants are the cluster alone, and the etchant with its waters, each at 1 mol/L but for water, which is pure. Every method's barrier is along the path whose top is the lowest found by ωB97M-V, though it may start from a minimum beside that path, and every method's highest free energy is on that same path, which needn't be the lowest by the other methods. These calculations missed their check against measurements. ωB97M-V's barriers are 13 kJ/mol (17%) off on average for molecules in water, and order 49 of 53 clearly different pairs rightly, but its differences are about as far off as the measured ones are large. Against films' etch rates it's 27 kJ/mol (30%) off for Si, Ge and their compounds, and 44 (54%) too low for metals' oxides. It orders only 24 of 35 clear pairs of films rightly, and wrongly makes nitride faster than silica in dilute HF, and Ge slower than Si in H₂O₂.", {"for": ["OH⁻", "H₃O⁺ (hydrolysis)", "F⁻", "HF₂⁻"], "about": "The continuum alone hydrates a small ion too weakly, so with few waters the separate reactants lie too high, by tens of kJ/mol where there are none, and the levels above them are too low. The barrier can still be much higher, with so little water to carry a proton or hydrate the group that leaves."}, {"for": ["OH⁻", "H₃O⁺ (hydrolysis)"], "about": "Water's own path also runs in such a bath, so a barrier above water's doesn't mean that this etchant slows the step."}], "members": [{"member": "water", "ωB97M-V": 194.2, "PBE0-D3(BJ)": 187.2, "r²SCAN-D4": 179.0, "LC-ωPBE-D3(BJ)": 192.5, "CCSD(T)": 207.1, "ωB97M-V in C-PCM": 195.4}, {"member": "OH⁻", "ωB97M-V": 52.4, "PBE0-D3(BJ)": 46.7, "r²SCAN-D4": 35.0, "LC-ωPBE-D3(BJ)": 56.6, "CCSD(T)": 57.1, "ωB97M-V in C-PCM": 22.3}, {"member": "H₃O⁺ (hydrolysis)", "ωB97M-V": 188.6, "PBE0-D3(BJ)": 183.7, "r²SCAN-D4": 175.7, "LC-ωPBE-D3(BJ)": 187.5, "CCSD(T)": 199.8, "ωB97M-V in C-PCM": 178.9}, {"member": "HF", "ωB97M-V": 168.4, "PBE0-D3(BJ)": 163.3, "r²SCAN-D4": 150.3, "LC-ωPBE-D3(BJ)": 165.3, "CCSD(T)": 182.8, "ωB97M-V in C-PCM": 177.4}, {"member": "F⁻", "ωB97M-V": 159.3, "PBE0-D3(BJ)": 167.1, "r²SCAN-D4": 151.7, "LC-ωPBE-D3(BJ)": 186.2, "CCSD(T)": 149.0, "ωB97M-V in C-PCM": 160.8}, {"member": "HF₂⁻", "ωB97M-V": 104.1, "PBE0-D3(BJ)": 109.9, "r²SCAN-D4": 90.2, "LC-ωPBE-D3(BJ)": 112.5, "CCSD(T)": 112.1, "ωB97M-V in C-PCM": 107.8}], "agreement": {"margin": 4.0, "all methods": {"on_each_member's_sign": {"agree": 6, "disagree": 0}, "on_each_pair's_order": {"agree": 11, "disagree": 1, "too_close_to_tell": 3}}, "PBE0-D3(BJ) against ωB97M-V": {"on_each_member's_sign": {"agree": 6, "disagree": 0}, "on_each_pair's_order": {"agree": 13, "disagree": 0, "too_close_to_tell": 2}, "mean_difference": -1.52, "mean_absolute_difference_as_percent_of_the_mean_size": 4.2, "mean_absolute_difference_in_changes_between_members_as_percent_of_their_mean_size": 11.2}, "r²SCAN-D4 against ωB97M-V": {"on_each_member's_sign": {"agree": 6, "disagree": 0}, "on_each_pair's_order": {"agree": 13, "disagree": 0, "too_close_to_tell": 2}, "mean_difference": -14.2, "mean_absolute_difference_as_percent_of_the_mean_size": 9.8, "mean_absolute_difference_in_changes_between_members_as_percent_of_their_mean_size": 6.9}, "LC-ωPBE-D3(BJ) against ωB97M-V": {"on_each_member's_sign": {"agree": 6, "disagree": 0}, "on_each_pair's_order": {"agree": 13, "disagree": 1, "too_close_to_tell": 1}, "mean_difference": 5.6, "mean_absolute_difference_as_percent_of_the_mean_size": 5.2, "mean_absolute_difference_in_changes_between_members_as_percent_of_their_mean_size": 19.1}, "CCSD(T) against ωB97M-V": {"on_each_member's_sign": {"agree": 6, "disagree": 0}, "on_each_pair's_order": {"agree": 15, "disagree": 0}, "mean_difference": 6.82, "mean_absolute_difference_as_percent_of_the_mean_size": 7.1, "mean_absolute_difference_in_changes_between_members_as_percent_of_their_mean_size": 15.6}, "ωB97M-V in C-PCM against ωB97M-V": {"on_each_member's_sign": {"agree": 6, "disagree": 0}, "on_each_pair's_order": {"agree": 14, "disagree": 0, "too_close_to_tell": 1}, "mean_difference": -4.07, "mean_absolute_difference_as_percent_of_the_mean_size": 6.4, "mean_absolute_difference_in_changes_between_members_as_percent_of_their_mean_size": 24.3}}}, {"quantity": "the free energy of the whole reaction with the neutral reagent, between separate molecules with no explicit water at 25 °C, in kJ/mol", "methods_and_checks": ["Each cluster is a free molecule, whose name gives the bond that breaks after a dash, or as atoms 1 and 2 of its SMILES, and one step's rate isn't a film's etch rate. The functionals' values are def2-TZVPD single points by PySCF 2.15.1, in SMD water unless another continuum is named, on B3LYP-D4's structures, which a learned potential proposed, and with B3LYP-D4's vibrations. Any CCSD(T) is Psi4 1.11's DLPNO, with MP2's correction to the basis limit and ωB97M-V's solvation. The separate reactants are the cluster alone, and the etchant with its waters, each at 1 mol/L but for water, which is pure.", "Against eight measured equilibria, ωB97M-V's net reactions are 28 kJ/mol (109%) too favourable for the four in which HF replaces a borate's OH, and 6 (47%) off on average for the rest.", {"for": ["HF"], "about": "Against the NBS tables (Wagman et al., J. Phys. Chem. Ref. Data 11, Suppl. 2, 1982), ωB97M-V in SMD hydrates a lone HF 14 kJ/mol (43%) too weakly, and a water 4 kJ/mol (16%) too strongly, which by itself makes the side with HF too high."}], "members": [{"member": "water", "ωB97M-V": -81.3, "PBE0-D3(BJ)": -76.2, "r²SCAN-D4": -86.6, "LC-ωPBE-D3(BJ)": -76.2, "CCSD(T)": -84.9, "ωB97M-V in C-PCM": -90.8}, {"member": "HF", "ωB97M-V": -93.1, "PBE0-D3(BJ)": -87.0, "r²SCAN-D4": -101.4, "LC-ωPBE-D3(BJ)": -85.7, "CCSD(T)": -99.3, "ωB97M-V in C-PCM": -100.1}], "agreement": {"margin": 4.0, "all methods": {"on_each_member's_sign": {"agree": 2, "disagree": 0}, "on_each_pair's_order": {"agree": 1, "disagree": 0}}, "PBE0-D3(BJ) against ωB97M-V": {"on_each_member's_sign": {"agree": 2, "disagree": 0}, "on_each_pair's_order": {"agree": 1, "disagree": 0}, "mean_difference": 5.6, "mean_absolute_difference_as_percent_of_the_mean_size": 6.4, "mean_absolute_difference_in_changes_between_members_as_percent_of_their_mean_size": 8.5}, "r²SCAN-D4 against ωB97M-V": {"on_each_member's_sign": {"agree": 2, "disagree": 0}, "on_each_pair's_order": {"agree": 1, "disagree": 0}, "mean_difference": -6.8, "mean_absolute_difference_as_percent_of_the_mean_size": 7.8, "mean_absolute_difference_in_changes_between_members_as_percent_of_their_mean_size": 25.4}, "LC-ωPBE-D3(BJ) against ωB97M-V": {"on_each_member's_sign": {"agree": 2, "disagree": 0}, "on_each_pair's_order": {"agree": 1, "disagree": 0}, "mean_difference": 6.25, "mean_absolute_difference_as_percent_of_the_mean_size": 7.2, "mean_absolute_difference_in_changes_between_members_as_percent_of_their_mean_size": 19.5}, "CCSD(T) against ωB97M-V": {"on_each_member's_sign": {"agree": 2, "disagree": 0}, "on_each_pair's_order": {"agree": 1, "disagree": 0}, "mean_difference": -4.9, "mean_absolute_difference_as_percent_of_the_mean_size": 5.6, "mean_absolute_difference_in_changes_between_members_as_percent_of_their_mean_size": 22.0}, "ωB97M-V in C-PCM against ωB97M-V": {"on_each_member's_sign": {"agree": 2, "disagree": 0}, "on_each_pair's_order": {"agree": 1, "disagree": 0}, "mean_difference": -8.25, "mean_absolute_difference_as_percent_of_the_mean_size": 9.5, "mean_absolute_difference_in_changes_between_members_as_percent_of_their_mean_size": 21.2}}}]}